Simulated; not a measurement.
{"formula": "La2In", "space_group": "P-6m2", "property": "vacancy", "of": {"defect": "La vacancy", "charge": 0}, "method": {"name": "r²SCAN supercell, relaxed in a fixed cell", "program": "dft", "known_error": "In 25 pure metals the vacancy's energy was 0.3 eV from the measured one on average and up to 1.1 eV off; no alloy or metallic compound was checked, and of magnetic compounds only two oxides, whose O vacancies were 0.3 and 0.9 eV too high."}, "notes": ["An element's sites are numbered in the order in which the structure lists them."], "caution": "The crystal's structure or ground state is in some doubt; see the notes after the results.", "values": {"formation_energy_with_its_atom_put_in_its_element_eV": null, "element_as": null, "change_of_net_moment_muB": null}, "structure": {"cell": {"a": 5.706, "c": 7.082}, "sites": [["La", "1a", 0, 0, 0], ["La", "1d", "1/3", "2/3", 0.5], ["La", "2i", "2/3", "1/3", 0.2278], ["In", "1b", 0, 0, 0.5], ["In", "1c", "1/3", "2/3", 0]], "relaxed_in": "r²SCAN", "starting_structure": "a calculated one from the Materials Project"}, "ground_state": {"method": "r²SCAN", "program": "dft", "energy_above_hull_meV_per_atom": 7, "magnetic_order": "antiferromagnetic"}, "notes_on_the_results": {"notes": ["Its energy isn't settled. The crystal itself has a lower form, into which the defect lets it relax. With the atom put back, the supercell of 48 atoms relaxes to 7 meV per atom under the crystal, or 0.36 eV in all. There La has moved furthest, by 0.37 Å, and to within 0.1 Å the space group is P-6m2. In a metal, so small a gain may come from the sampling of k-points. In a supercell of 48 atoms that repeats every 11.4 Å, the calculation gave 1.15 eV for the vacancy on La1, against double hcp La (space group P6_3/mmc). The vacancy is set against the supercell relaxed without it, which lies 0.36 eV under the undistorted crystal. The cell's net moment changed by 1.07 μB. A lone vacancy's energy in this crystal may be very different, so nothing here counts as a value. A learned potential (PET-OMat) finds the crystal itself ready to distort, as DFT does, so DFT started from the undistorted crystal. Other minima weren't looked for, and one may be lower.", "The remaining notes are on the crystal's structure and ground state.", "The crystal's relaxation began in space group P6_3/mmc with 6 atoms in the primitive cell, and didn't keep that symmetry.", "DFT often gives a metal weak moments that the real one lacks, so this one's may not be real."]}, "run_times": {"this_property": ["The learned potential PET-OMat, relaxations of a supercell with a vacancy (47 atoms, 3 defect positions): 63 s on 16 vCPUs (AMD EPYC).", "r²SCAN relaxation in a fixed cell, 4 runs (18 k-points, spin-polarised): from 4.7 min (48 atoms, 9 steps) to 8.3 min (47 atoms, 9 steps) on 16 vCPUs (Intel Xeon), summing to 25 min.", "r²SCAN single point, 2 runs (12 atoms, spin-polarised): 42 s (72 k-points) and 55 s (400 k-points) on 4 vCPUs.", "r²SCAN single point, 3 runs (100 k-points, spin-polarised): from 4.7 min (48 atoms) to 7.8 min (47 atoms) on 16 vCPUs (Intel Xeon), summing to 18 min.", "Together these used 12 vCPU-hours.", "Its runs, timed or not, include those on the perfect crystal, but not any shared ones behind its element's energy."]}}